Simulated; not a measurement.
{"step": "CO2* → CO* + O*", "face": "tetragonal MoSi₂(112)", "about": "Part of a network of reactions for the thermal atomic layer deposition of MoSi2 on itself. The slab was cut from the crystal at rev-vdW-DF2's lattice (a = 3.215, c = 7.867 Å), and is 8.3 Å thick, with its lowest 57% of atoms held and Si outermost. In rev-vdW-DF2 it had the lowest surface energy of 19 endings of 9 low-index faces that aren't polar, each in its smallest cell, at chemical potentials midway between those of the film's equilibria with its two neighbouring solids. In rev-vdW-DF2's tests of this slab with Cl, CO and an adatom, a finer k-mesh than the energies' moved an energy of adsorption by up to 0.02 eV (1.8%), a wider cell (where the site was the same) by 0.03 eV (2.3%), and more held layers by 0.09 eV (7.4%), where the percentages are of those energies' mean size. Its outer atoms shift off their symmetric places, in patterns that lie within 0.02 eV a cell of one another. The film is taken to be this form of the crystal, though it may grow in another, or be amorphous.", "method": "Plane-wave PAW DFT in our DFT code. rev-vdW-DF2 made the structures and vibrations, from starts that learned potentials proposed, and r²SCAN+rVV10, optB88-vdW and RPBE are single points on those structures. optB88-vdW is close kin to rev-vdW-DF2, so their agreement shows little, and RPBE has no dispersion, so it binds large fragments too weakly. A star marks what is adsorbed. Each fragment is alone in its cell on a clean face, where a film that grows is crowded and rough. Energies are electronic, with no zero-point energy unless they say so. The slab is Mo24Si60, with its lowest 48 atoms held, in a cell of 1.24 nm² by 25 Å, with a dipole correction. Its k-mesh is 2×2 shifted for structures and 3×3 for energies, which are extrapolated from a Gaussian smearing of 0.2 eV. Each energy had a search for lower electronic states. rev-vdW-DF2's also tested for a magnet, and the other methods have spin only where it found one. Wavenumbers are with the slab held still, so by the reduced mass the stretch of a bond to one of its atoms is too low, by up to about half where that atom is much the lighter. Reactants and products are each at their lowest found, and apart, from runs that aren't among those timed here. Free molecules and solids were relaxed in rev-vdW-DF2 too, in cells and meshes of their own, and each method has one cutoff for them and the slab. Atoms count as bonded within 1.22 times the sum of their covalent radii plus 0.1 Å, and hollows of different stacking aren't told apart.", "search": "The learned potential PET-MAD began 18 scans and 40 guesses with the bonds half made, and refined the lowest, which it also tried at 24 other places. Another learned potential climbed from 32 copies of the lowest tops. DFT tried 4 of the lowest paths, and a lower one may exist. Moves between sites and conformers are taken to be faster than the step. One calculator jumped between all these structures, which is the likely cause of any warning on its trajectory's energy.", "known_errors": ["Against 15 barriers of small molecules on Ru, Rh, Ir and NiAl, derived from measurements (three are those of functionals that match molecular beams, one of them RPBE), the mean absolute error was 0.41 eV (46% of the mean size) in rev-vdW-DF2, 0.50 (55%) in r²SCAN+rVV10, 0.35 (39%) in optB88-vdW and 0.16 (18%) in RPBE. On average rev-vdW-DF2 put the 7 from the gas 0.56 eV (77%) too low, the 5 splittings on the surface 0.29 eV (31%) too low and the 3 recombinations 0.28 eV (22%) too high. In rev-vdW-DF2, 29 differences between them of over 0.2 eV (0.87 on average) were 58% off, and 86% had the right sign. So rev-vdW-DF2 missed our pass mark (0.2 eV and 25%, with differences under 50% off and 85% right in sign). RPBE met it. Trends between faces are barely tested. No measured case had a halogen, a precursor or a large ligand, or was on Mo or a silicide.", "A random 162 steps were searched again on PET-MAD alone, about three times as hard and from another seed. In rev-vdW-DF2 its top was over 0.1 eV lower (about 14% of a typical barrier) in 24, and that much higher in 11. Only 10 of the lower ones were converged saddles that lead to the products, and those were at most 0.5 eV lower.", "As a test of the program alone, VASP made r²SCAN+rVV10 single points on the same structures for 1099 steps of smaller fragments without spin. Its barriers differed from our DFT code's by a mean 0.004 eV (0.6% of their mean size), and by at most 0.03."], "outcome": "The top is a saddle that was converged on DFT's forces, with a negative curvature along its mode. DFT relaxations from its two sides gave the structures before and after it. Those could stop at 0.05 eV/Å, so either may be a shelf and no true minimum.", "top_above_the_reactants_eV": {"rev-vdW-DF2": 0.7, "r²SCAN+rVV10": 0.7, "optB88-vdW": 0.59, "RPBE": 0.61, "range": "0.11 eV, 17% of their mean size (0.11 eV without RPBE)"}, "top_above_the_free_molecule_eV": {"rev-vdW-DF2": -0.15, "r²SCAN+rVV10": -0.22, "optB88-vdW": -0.24, "RPBE": 0.49, "range": "0.73 eV, 265% of their mean size (0.09 eV without RPBE)", "signs": "differ, but only by RPBE's"}, "reaction_energy_eV": {"rev-vdW-DF2": -0.03, "r²SCAN+rVV10": 0.05, "optB88-vdW": -0.16, "RPBE": 0.04, "range": "0.21 eV, of values near zero (0.21 eV without RPBE)", "signs": "differ"}, "rates": {"about": "By transition-state theory, at kT/h over the highest in free energy of the top and the two sides, with no tunnelling, diffusion or count of equivalent paths. Where two fragments meet, a constant is per site, and is to be multiplied by both coverages. The adsorbate's atoms vibrate harmonically on a rigid slab, with imaginary modes and those under 50 cm⁻¹ raised to that, which understates the entropy of what is loosely bound.", "°C": [200, 300, 400], "forward": {"rev-vdW-DF2_zero_point_change_to_the_top_eV": -0.05, "rev-vdW-DF2_prefactor_over_the_top_at_300_°C_per_s": "4.8e+13", "log10_rate_constant_per_s": {"rev-vdW-DF2": [6.7, 8.0, 8.9], "r²SCAN+rVV10": [6.7, 8.0, 8.9], "optB88-vdW": [7.8, 8.9, 9.7], "RPBE": [7.6, 8.8, 9.6], "range": [1.1, 0.9, 0.8], "range_without_RPBE": [1.1, 0.9, 0.8]}}, "backward": {"rev-vdW-DF2_zero_point_change_to_the_top_eV": -0.02, "rev-vdW-DF2_prefactor_over_the_top_at_300_°C_per_s": "8.4e+12", "log10_rate_constant_per_s": {"rev-vdW-DF2": [5.3, 6.7, 7.7], "r²SCAN+rVV10": [6.3, 7.5, 8.3], "optB88-vdW": [5.1, 6.5, 7.5], "RPBE": [7.0, 8.1, 8.8], "range": [1.9, 1.6, 1.3], "range_without_RPBE": [1.2, 1.0, 0.8]}}, "from_the_gas": {"about": "Of an ideal gas that is trapped at every collision, and then either leaves or takes this step, on 15 sites a nm².", "collisions_per_site_and_s_at_10_Pa": [12000.0, 11000.0, 10000.0], "log10_chance_per_collision": {"rev-vdW-DF2": [-1.2, -1.4, -1.5], "r²SCAN+rVV10": [-0.6, -0.8, -1.0], "optB88-vdW": [-0.4, -0.7, -0.9], "RPBE": [-8.0, -7.1, -6.4], "range": [7.6, 6.4, 5.5], "range_without_RPBE": [0.8, 0.7, 0.6]}}}, "in_rev-vdW-DF2": {"apart": {"CO2*": "O to 1 Si (×2); C to 1 Mo and 1 Si", "CO*": "C to 1 Mo", "O*": "O to 1 Mo and 2 Si"}, "along_the_path": {"before": {"eV_against_the_top_on_the_structures_mesh": -0.7, "parting_O1–C2_Å": 1.34, "bonded": "O to 1 Si (×2); C to 1 Mo and 1 Si"}, "top": {"eV_against_the_top_on_the_structures_mesh": 0.0, "parting_O1–C2_Å": 2.08, "bonded": "O to 1 Si; C to 1 Mo"}, "after": {"eV_against_the_top_on_the_structures_mesh": -0.2, "parting_O1–C2_Å": 2.82, "bonded": "O to 1 Si; C to 1 Mo"}}, "at_the_top": {"bonds_to_the_slab_Å": {"O1–Si(s)": [1.58], "C2–Mo(s)": [2.14]}, "own_bonds_Å": {"C2–O3": 1.16}, "bader_charge_e": -1.56, "bader_charges_e": {"O1": -1.33, "C2": 0.88, "O3": -1.11}, "work_function_eV": {"clean": 4.58, "with_it": 5.28}, "d_band_centre_of_the_bonded_atoms_when_clean_eV": -0.28, "largest_move_of_a_slab_atom_Å": 0.34, "wavenumbers_cm-1": "244i 71 123 168 295 407 429 841 1888", "structure_Å": "O1 0.00 0.00 1.70; C2 1.33 1.48 1.12; O3 1.68 1.90 2.14; Si(s) -0.12 -0.31 0.16; Mo(s) 1.39 1.50 -1.03"}}, "notes": ["No barrier was sought between the gas and its adsorbed state."], "run_times": ["a search for a fragment's poses with the learned potential PET-MAD (87 atoms): 587 s on 16 vCPUs (AMD EPYC).", "a search for a step's saddles with the learned potential PET-MAD (87 atoms): 1,658 s on 16 vCPUs (AMD EPYC).", "rev-vdW-DF2 search for a saddle and its ends in our DFT code, with the learned potential PET-MAD choosing the steps, 2 runs (87 atoms): 383 to 813 s each on 16 vCPUs (AMD EPYC).", "rev-vdW-DF2 relaxation of a slab in our DFT code (84 atoms): 23 s on 16 vCPUs (AMD EPYC).", "rev-vdW-DF2 single point on a slab in our DFT code, with a search for lower electronic states, 3 runs (84 to 87 atoms): 16 to 228 s each on 16 vCPUs (AMD EPYC).", "r²SCAN+rVV10 single point on a slab in our DFT code, with a search for lower electronic states, 2 runs (84 to 87 atoms): 92 to 145 s each on 16 vCPUs (AMD EPYC).", "optB88-vdW single point on a slab in our DFT code, with a search for lower electronic states, 2 runs (84 to 87 atoms): 29 to 53 s each on 16 vCPUs (AMD EPYC).", "RPBE single point on a slab in our DFT code, with a search for lower electronic states, 2 runs (84 to 87 atoms): 39 to 41 s each on 16 vCPUs (AMD EPYC).", "searches for saddles and their ends with a learned potential, and not DFT (87 atoms): 28 s on one shared H100.", "rev-vdW-DF2 force constants of an adsorbate by finite differences in our DFT code (87 atoms): 282 s on 16 vCPUs (AMD EPYC)."]}